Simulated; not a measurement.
{"formula": "Cu3Mn5Cl16", "space_group": "Cm", "property": "orbital make-up of the electronic states", "method": {"name": "r²SCAN+U (U = 1.7 eV on Mn), with Löwdin's projections of the states", "program": "our DFT code", "known_error": "In our tests on eleven compounds of Cr to Ni, VASP's U, which acts on other orbitals than our DFT code's, gave the d states 1 to 9 points more of the valence edge, in one made the lowest empty state another band's, and moved the d states' centre up by up to 0.4 eV and the anion's p down by up to 0.6 in the five where those were compared, while another choice of orbitals often changes a share by 10 to 60% of itself."}, "notes": ["Our DFT code projects the states on free atoms' orbitals, made orthogonal by Löwdin's method, and our own script averages over energy, so counts and shares are approximate.", "A shell's centre is the mean energy of the middle 80% of its filled states, over all its element's atoms, and its marks are the means around their 10% and 90% points. Its count includes its share of the bonds, so a formally empty shell has one too.", "Energies are from the valence-band top, and states are counted down to −12 eV, or −17 for Cl 3p. A shell may have gaps between its marks, so its centre is a mean and needn't be a level. Weight in a distant band can pull a mark far out, and the centre too.", "The U lowers the filled states of the shell that it acts on and raises the empty ones, so these figures depend on its size.", "The shares of the highest filled and the lowest empty state are means over any states that are degenerate with them. Those within 0.3 eV can differ, since a flatter band nearby can outweigh that state.", "The rest of the states lies in shells that aren't named, such as most elements' outer s, or in no orbital, as between the atoms. Most metals' empty p shells aren't projected on, so their neighbours' counts and shares take in part of that weight.", "The remaining notes are on the crystal's structure and ground state.", "r²SCAN binds monovalent Cu in halides too weakly against divalent Cu and the metal, by 0.3 to 0.5 eV for each Cu atom in our tests against measurement. So it makes the real CuCl, CuBr and CuI unstable, and halides with less Cu too stable.", "r²SCAN+U can choose the wrong magnetic order, or give one to a crystal that really has none."], "caution": "The crystal's structure or ground state is in some doubt; see the notes after the results.", "structure": {"cell": {"a": 12.726, "b": 7.112, "c": 11.789, "beta": 92.13}, "sites": [["Cu", "2a", 0, 0, 0], ["Cu", "4b", 0.0836, 0.2522, 0.5001], ["Mn", "2a", 0.3375, 0, 0.4966], ["Mn", "2a", 0.4947, 0, 0.7614], ["Mn", "2a", 0.8399, 0, 0.2637], ["Mn", "4b", 0.2524, 0.2515, 0.9994], ["Cl", "2a", 0.0102, 0, 0.3876], ["Cl", "2a", 0.1526, 0, 0.1085], ["Cl", "2a", 0.1578, 0, 0.6027], ["Cl", "2a", 0.3284, 0, 0.8788], ["Cl", "2a", 0.5146, 0, 0.3891], ["Cl", "2a", 0.6546, 0, 0.6155], ["Cl", "2a", 0.6792, 0, 0.1254], ["Cl", "2a", 0.8496, 0, 0.8861], ["Cl", "4b", 0.0843, 0.2493, 0.8776], ["Cl", "4b", 0.2571, 0.2475, 0.3738], ["Cl", "4b", 0.4161, 0.2596, 0.1284], ["Cl", "4b", 0.417, 0.2398, 0.6289]], "relaxed_in": "r²SCAN+U (U = 1.7 eV on Mn)", "starting_structure": "a calculated one from the Alexandria database"}, "values": {"filled_shells": {"Cu 3d": {"electrons_per_atom": 9.4, "centre_eV": -2.58, "lower_mark_eV": -4.4, "upper_mark_eV": -1.0}, "Mn 3d": {"electrons_per_atom": 5.2, "centre_eV": -3.06, "lower_mark_eV": -4.5, "upper_mark_eV": -0.9}, "Cl 3p": {"electrons_per_atom": 5.6, "centre_eV": -2.86, "lower_mark_eV": -4.8, "upper_mark_eV": -1.0}}, "shares_within_0.3_eV_of_the_valence_band_top_percent": {"Cl 3p": 60, "Mn 3d": 24, "Cu 3d": 15, "the rest": 1}, "shares_within_0.3_eV_of_the_conduction_band_bottom_percent": {"Cu 3d": 53, "Cl 3p": 42, "Mn 3d": 2, "the rest": 2}, "shares_of_the_highest_filled_state_percent": {"Cl 3p": 61, "Mn 3d": 19, "Cu 3d": 19, "the rest": 1}, "shares_of_the_lowest_empty_state_percent": {"Cu 3d": 51, "Cl 3p": 43, "Mn 3d": 4, "the rest": 2}, "other_spins_edge_below_the_valence_band_top_eV": 0.15, "other_spins_edge_above_the_conduction_band_bottom_eV": 0.03, "top_and_bottom_have_opposite_spins": true}, "ground_state": {"method": "r²SCAN+U", "program": "our DFT code", "energy_above_hull_meV_per_atom": 44, "magnetic_order": "ferrimagnetic", "kind_of_order_is_decided_in_this_method": false}, "notes_on_the_results": {"notes": ["The remaining notes are on the crystal's structure and ground state.", "The crystal's relaxation moved far from the starting structure.", "The magnetic order is undecided, since the lowest states are too close to rank with confidence.", "The electrons with a U may settle in several states, and this is the lowest that a search found in this cell.", "The crystal has moments on Cu, which has no U, and in our tests on such compounds so narrow a gap in r²SCAN+U was typically a seventh of HSE06's."]}, "run_times": {"this_property": ["Our DFT code, r²SCAN+U single point with density of states (24 atoms, 75 k-points, 405-point k-mesh for the density of states, spin-polarised): 3.0 min on 16 vCPUs (AMD EPYC)."]}}